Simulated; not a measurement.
{"formula": "NiWO4", "space_group": "P2/c", "property": "relaxed structure and ground state", "method": {"name": "r²SCAN+D4", "program": "dft", "in_general": "The crystal is relaxed with density functional theory in a plane-wave PAW code, using r²SCAN+D4, with spin. That is r²SCAN, a meta-GGA functional, with the D4 correction for dispersion forces. DFT starts from a learned potential's guess (PET-MAD or PET-OMat) where that lies near the starting structure, and from the starting structure too where the guess goes far. A few collinear magnetic orders are tried wherever a moment survives, and the relaxation keeps the starting symmetry unless such an order lowers it. All this is at 0 K, for perfectly ordered crystals, without zero-point energy, spin–orbit coupling or a Hubbard U. D4 adds an attraction between pairs of atoms, whose strength goes by their elements, their numbers of neighbours and their estimated charges, and a term for triples. For many elements the pairs' strength can change abruptly with the number of neighbours, which put steps of up to 40 meV per atom in the energies of their measured crystals as we scaled the cells. Such steps turned up with Be, Na, Mg, K, Ca, Cr, Mn, Fe, Co, Ni, Rb, Sr, Tc, Ru, Pd, In, Sn, Cs, Ba, Eu, Re, Os, Tl and Pb, though seldom with some of them. Smaller ones, of up to about 7 meV per atom, also turned up with some of the other elements, most often Mo and W."}, "notes": ["The dispersion term of r²SCAN+D4 can change abruptly with an atom's number of neighbours. As we scaled measured crystals' cells, this put steps of up to 12 meV per atom in the energies of some with Ni. We didn't check this crystal or its elements' references for such a step. One could make its cell and energy wrong."], "values": {"volume_Å3_per_atom": 10.52, "density_g_per_cm3": 8.06, "formation_energy_eV_per_atom": -2.024, "band_gap_eV": 2.16, "least_direct_gap_eV": 2.29, "magnetic_order": "antiferromagnetic", "net_spin_moment_μB_per_formula_unit": 0.0, "largest_atomic_spin_moment_μB": 1.63}, "structure": {"cell": {"a": 4.57, "b": 5.647, "c": 4.893, "beta": 89.77}, "sites": [["Ni", "2e", 0, 0.1566, 0.25], ["W", "2f", 0.5, 0.6803, 0.25], ["O", "4g", 0.241, 0.1213, 0.5948], ["O", "4g", 0.2784, 0.3914, 0.0694]], "relaxed_in": "r²SCAN+D4", "starting_structure": "a measured one from the Crystallography Open Database", "before_relaxation": {"space_group": "P2/c", "cell": {"a": 4.599, "b": 5.661, "c": 4.907, "beta": 90.03}, "sites": [["Ni", "2e", 0, 0.1616, 0.25], ["W", "2f", 0.5, 0.6786, 0.25], ["O", "4g", 0.2356, 0.1228, 0.6047], ["O", "4g", 0.2759, 0.3895, 0.0796]]}}, "measured": ["Measured at an unlisted temperature: a = 4.599 Å, b = 5.661 Å, c = 4.907 Å and β = 90.03° (Weitzel, Zeitschrift für Kristallographie 144, 238, 1976; COD 8103678). The relaxed volume is 1.2% smaller. In the measured cell, the relaxed fractional coordinates put every atom within 0.06 Å of its measured place."], "notes_on_the_results": {"notes": ["Relaxed NiWO₄: space group P2/c, 12 atoms in the primitive cell, 10.52 Å³ per atom, 8.06 g/cm³", "Neighbours: Ni has 6 O (2 at 2.03, 2 at 2.04 and 2 at 2.06 Å) [NiO₆ octahedron, angles 81 to 99°]. W has 6 O (2 at 1.80, 2 at 1.90 and 2 at 2.12 Å) [WO₆ octahedron, uneven bonds, angles 75 to 103°]. O1 has 1 W at 1.80 Å and 2 Ni at 2.03 and 2.06 Å. O2 has 2 W at 1.90 and 2.12 Å and 1 Ni at 2.04 Å. The shortest Ni–Ni distance is 3.02 Å, W–W 3.18 Å and Ni–W 3.47 Å.", "Formation energy: −2.024 eV per atom, from ferromagnetic fcc Ni (space group Fm-3m), bcc W (space group Im-3m) and O₂ molecules.", "Magnetism: antiferromagnetic, with no net moment. Spins are parallel out to 3.02 Å, and opposed in all of the Ni–Ni pairs at 4.57 Å and in none at 4.59 Å. The spins form alternating (100) layers, 4.6 Å apart. The moments within atomic spheres, whose radii are about 0.4 of each atom's shortest bond and so grow with it, are Ni ±1.63, O1 ±0.06 μB.", "This is the lowest state found from 13 collinear starts. On the structure relaxed from parallel spins, rougher runs with fewer k-points give the states these energies in meV per Ni, by the share of Ni–Ni pairs that are opposed: this order (none at 3.02 Å, all at 4.57 Å and none at 4.59 Å), −16.8; none at 3.02 Å, none at 4.57 Å and all at 4.59 Å, −9.0; none at 3.02 Å, all at 4.57 Å and all at 4.59 Å, −8.9; half at 3.02 Å, all at 4.57 Å and half at 4.59 Å, −8.6; all at 3.02 Å, none at 4.57 Å and all at 4.59 Å, −5.6; parallel, 0. With the full k-points, and relaxed only where that promised a gain, this state lies 16.8 meV per Ni below parallel spins. This order promised next to none, so its structure is the one to which the parallel start relaxed. The list leaves out further states, from −7.1 up.", "Band gap (r²SCAN+D4): 2.16 eV, indirect. The least direct gap is 2.29 eV. That is in the zone of the magnetic cell, which is twice as large as the crystal's primitive cell and folds its bands."]}, "run_times": {"this_calculation": ["r²SCAN+D4 single point, 17 runs: from 4 s (12 atoms, 48 k-points, light settings) to 21 s (24 atoms, 24 k-points, spin-polarised, light settings) on 4 vCPUs (Intel Xeon), summing to 4.3 min.", "r²SCAN+D4 single point, 4 runs (spin-polarised): from 8 s (24 atoms, 3×3×3 k-mesh, light settings) to 59 s (12 atoms, 300 k-points) on 16 vCPUs (Intel Xeon), summing to 2.4 min.", "r²SCAN+D4 relaxation (12 atoms, 72 k-points, spin-polarised, 8 steps): 78 s on 16 vCPUs (Intel Xeon).", "r²SCAN+D4 single point with band energies, 2 runs (24 atoms, 150 k-points, spin-polarised): 44 s (bands at 93 k-points) and 2.0 min (bands at 37 k-points) on 16 vCPUs (Intel Xeon).", "Together these used 2.0 vCPU-hours."]}}